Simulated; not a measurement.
{"formula": "ThOS", "space_group": "P4/nmm", "property": "the gap in a hybrid made for molecules, with unscreened exchange at long range", "method": {"name": "a long-range corrected hybrid, starting from the crystal as relaxed in r²SCAN", "program": "dft", "settings": {"hybrid": "CAM-B3LYP"}, "run_in": "CAM-B3LYP", "as_run": ["The DFT code calculated the crystal as relaxed in r²SCAN, with no atom moved, in CAM-B3LYP, which has 19% exact exchange at short range and 65% at long range, with parameters fitted to molecules."], "in_general": "CAM-B3LYP (Yanai et al., 2004) and LC-ωPBE (Vydrov and Scuseria, 2006) lack a crystal's screening. Spin–orbit coupling and zero-point motion are left out. Allowing for those, in our tests CAM-B3LYP's gaps were 1 to 3 eV too wide in semiconductors and main-group oxides, and LC-ωPBE's 4 to 5, reaching 5 and 7 with partly filled d shells. CAM-B3LYP was within about 1 eV in alkali halides and alkaline-earth fluorides. The DFT code gives the levels and the moments. Our own scripts find the band edges, taking levels between the k-mesh's points from a like hybrid of shorter range."}, "notes": ["The DFT code calculated the crystal as relaxed in r²SCAN, with no atom moved, in CAM-B3LYP, which has 19% exact exchange at short range and 65% at long range, with parameters fitted to molecules."], "values": {"band_gap_by_CAM-B3LYP_in_eV": 4.96}, "structure": {"origin_choice": 2, "cell": {"a": 3.977, "c": 6.772}, "sites": [["Th", "2c", 0.25, 0.25, 0.1995], ["O", "2a", 0.75, 0.25, 0], ["S", "2c", 0.25, 0.25, 0.6393]], "relaxed_in": "r²SCAN", "starting_structure": "a measured one from the Crystallography Open Database"}, "notes_on_the_results": {"notes": ["Band gap (CAM-B3LYP): 4.96 eV, direct, at Γ. r²SCAN's own gap is 1.53 eV, and direct."]}, "run_times": {"this_calculation": ["CAM-B3LYP single point (6 atoms, 108 k-points): 30 s on 16 vCPUs (Intel Xeon)."]}}